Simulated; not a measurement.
{"formula": "La3ZnIn3", "space_group": "C2/m", "property": "Bader charges", "method": {"name": "r²SCAN, with Bader's analysis of the density", "program": "our DFT code", "known_error": "In our tests on over 100 crystals, our DFT code's and VASP's mean charges of an element differed by 0.01 e in the median, and by about 0.3 e at most, in perchlorates, where our DFT code's match a calculation with all the electrons."}, "notes": ["Sites are numbered by element in the order of the structure's list, and are given only where an element's atoms differ by 0.05 e or more.", "A Bader charge is not an oxidation state: in a salt it's usually smaller, and in an alloy it also counts how the atoms share the space.", "Our own script averages the atoms' charges, and gives any maximum of the density on a bond between two like atoms of a non-metal or metalloid to those atoms.", "Electrons between the atoms, as in an electride, count as an atom's unless the density has a maximum there."], "caution": "The crystal's structure or ground state is in some doubt; see the notes after the results.", "values": {"mean_charges_e": {"La": 1.32, "Zn": -0.55, "In": -1.14}, "charges_of_unlike_sites_e": {"La1": 1.36, "La2": 1.3, "La3": 1.3, "In1": -0.74, "In2": -1.34, "In3": -1.33}, "mean_basin_volumes_Å3": {"La": 27.2, "Zn": 22.8, "In": 34.7}}, "structure": {"cell": {"a": 11.648, "b": 4.834, "c": 15.753, "beta": 110.02}, "sites": [["La", "4i", 0.0486, 0, 0.3884], ["La", "4i", 0.0921, 0, 0.9163], ["La", "4i", 0.2479, 0, 0.2252], ["Zn", "4i", 0.2507, 0, 0.6061], ["In", "4i", 0.3637, 0, 0.4564], ["In", "4i", 0.3828, 0, 0.9257], ["In", "4i", 0.4549, 0, 0.7605]], "relaxed_in": "r²SCAN", "starting_structure": "a calculated one from the Alexandria database"}, "ground_state": {"method": "r²SCAN", "program": "our DFT code", "energy_above_hull_meV_per_atom": 31, "magnetic_order": "ferromagnetic", "kind_of_order_is_decided_in_this_method": false}, "notes_on_the_results": {"notes": ["The remaining notes are on the crystal's structure and ground state.", "The magnetic order is undecided, since the lowest states are too close to rank with confidence. DFT often gives a metal weak moments that the real one lacks, so this one's may not be real."]}, "run_times": {"this_property": ["Our DFT code, r²SCAN single point with Bader charges (14 atoms, 240 k-points, spin-polarised): 89 s on 16 vCPUs (AMD EPYC)."]}}